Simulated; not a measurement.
{"formula": "U2Ir2Sn", "space_group": "P4/mbm", "property": "surface energy and work function", "of": {"face": "(1 0 0)", "terminations": ["Sn, with Ir at 1.03 Å beneath it as cut", "Ir, with U at 0.28 Å beneath it as cut"]}, "method": {"name": "r²SCAN on a slab", "program": "dft", "known_error": "In our r²SCAN tests on four faces of Fe and Ni, work functions were 0.25 to 1.0 eV too low, and Fe's mean surface energy matched measurement; other magnets' are untested."}, "notes": ["The slab was started in the crystal's magnetic order, and no other was tried at the face.", "Its f electrons can settle in other orbitals than the crystal's, which isn't checked directly. In our tests that moved a metal's surface energy by about 0.1 J/m², and made an oxide's far too high.", "The surface stress is rough: in our test on one face of a metal, it went from 0.8 to 1.9 N/m with the mesh and the thickness.", "The moments are sizes, for each element's outermost atoms, however deep those lie. Each is within a sphere whose radius is about 0.4 of its atom's shortest bond, so a change in that bond at the face changes the value by that alone.", "The slab's two sides differ, so its energy and stress are their means, and any pair of numbers is in the order of the terminations.", "The slab is bare and stoichiometric. A learned potential (PET-OMat) chose its cut and starting positions, from which r²SCAN relaxed it, with its middle held. A reconstruction may have been missed, and no other thickness was tried.", "The values leave out spin–orbit coupling.", "The remaining notes are on the crystal's structure and ground state.", "A partly filled 5f shell has several states in r²SCAN, and a calculation can end in one that is up to 0.1 eV per atom above the lowest, with another gap and another ranking of the magnetic orders. In our tests, r²SCAN's volumes for metals with moments on uranium ran from 4% too small to 7% too large.", "DFT can miss strong correlation in the 5f bands of uranium, so the real states at the Fermi level may be quite different.", "r²SCAN can give a metal moments that are too large, or that the real one lacks, and can choose the wrong order."], "caution": "The crystal's structure or ground state is in some doubt; see the notes after the results.", "values": {"mean_surface_energy_J_per_m2": 1.42, "work_function_eV": [4.26, 3.92], "mean_tensile_surface_stress_averaged_over_directions_N_per_m": 1.2, "outer_atoms_move_out_from_slab_middle_A": [{"Sn": -0.12}, {"Ir": -0.16}], "moment_within_spheres_of_topmost_atoms_μB": [{"U": 2.01}, {"U": 1.7}], "their_moment_within_spheres_in_the_crystal_μB": [{"U": 1.77}, {"U": 1.77}]}, "structure": {"cell": {"a": 7.654, "c": 3.615}, "sites": [["U", "4g", 0.1697, 0.6697, 0], ["Ir", "4h", 0.3649, 0.8649, 0.5], ["Sn", "2b", 0, 0, 0.5]], "relaxed_in": "r²SCAN", "starting_structure": "a calculated one from the Materials Project", "slab": {"atoms": 40, "thickness_A": 15.3, "surface_cell": {"a": 7.23, "b": 8.46, "gamma": 115.3}}}, "ground_state": {"method": "r²SCAN", "program": "dft", "energy_above_hull_meV_per_atom": 21, "magnetic_order": "antiferromagnetic"}, "notes_on_the_results": {"notes": ["The cut breaks 14.5 U–Ir (2.96 Å), 14.5 U–Sn (3.37 Å), 7.2 Ir–Sn (2.97 Å), 3.6 Ir–Ir (2.93 Å) and 3.6 U–U (3.67 Å) bonds per nm², for the two new faces together.", "Another cut of this face gives 1.42 J/m², as the mean of its two sides.", "Another cut of this face gives 1.42 J/m².", "The remaining notes are on the crystal's structure and ground state.", "The ground state's moments on uranium are the spins alone, without the orbital moments that spin–orbit coupling brings. The real moments on uranium, and their order, may be quite different, and in many such metals they vanish.", "In its magnetic order, a distortion shifts atoms by up to 0.01 Å, which is averaged out in the structure that is given."]}, "run_times": {"this_property": ["The learned potential PET-OMat, first guess at the structure, which DFT may not use (20 atoms): 12 s on 4 vCPUs (AMD EPYC).", "The learned potential PET-OMat, screening and relaxations of candidate slabs, 3 runs (at most 96 atoms): from 76 s (1 face) to 2.8 min (7 faces) on 16 vCPUs, summing to 5.8 min.", "r²SCAN relaxation in a fixed cell, 4 runs (spin-polarised, cell with vacuum): from 5.5 min (40 atoms, 25 k-points, 5 steps) to 20 min (80 atoms, 9 k-points, 9 steps) on 16 vCPUs, summing to 46 min.", "r²SCAN single point, 7 runs (spin-polarised): from 6.0 min (20 atoms, 625 k-points) to 14 min (40 atoms, 288 k-points) on 16 vCPUs, summing to 74 min.", "r²SCAN relaxation in a fixed cell, with its SCF unconverged, 2 runs (40 atoms, 20 k-points, spin-polarised, cell with vacuum): 31 to 38 min each on 16 vCPUs (AMD EPYC).", "r²SCAN relaxation in a fixed cell, unfinished, 2 runs (40 atoms, 20 k-points, spin-polarised, cell with vacuum): 7.5 h each on 32 vCPUs.", "Together these used 532 vCPU-hours.", "These runs were for 6 cuts of its faces together."]}}